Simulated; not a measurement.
{"formula": "Rb2Ga2Si3O10", "space_group": "C2", "property": "electric field gradients and quadrupole couplings", "method": {"name": "r²SCAN", "program": "dft", "known_error": "In our tests on 74 crystals, 83 quadrupole couplings of various elements lay typically 10% from the measured ones, and within 25% four times in five, though small ones can be far off."}, "notes": ["The gradients are for atoms at rest. Vzz is the tensor's principal value of largest size. A coupling is the size of eQVzz/h, for the isotope's tabulated quadrupole moment Q (Stone, IAEA, INDC(NDS)-0833, 2021). A site's number counts its element's sites in the structure's order.", "The remaining notes are on the crystal's structure and ground state.", "The gap in r²SCAN is typically 20 to 30% too narrow, by our tests."], "structure": {"cell": {"a": 17.185, "b": 6.532, "c": 12.669, "beta": 132.55}, "sites": [["Rb", "4c", 0.1351, 0, 0.3747], ["Rb", "4c", 0.2351, 0.7465, 0.8768], ["Ga", "4c", 0.0516, 0.5106, 0.1847], ["Ga", "4c", 0.1262, 0.2562, 0.6905], ["Si", "2a", 0, 0.1217, 0], ["Si", "2b", 0, 0.8683, 0.5], ["Si", "4c", 0.0782, 0.5029, 0.4454], ["Si", "4c", 0.1357, 0.7536, 0.067], ["O", "4c", 0.0024, 0.2523, 0.1106], ["O", "4c", 0.0449, 0.4471, 0.6814], ["O", "4c", 0.0503, 0.708, 0.8966], ["O", "4c", 0.065, 0.003, 0.6446], ["O", "4c", 0.0853, 0.7254, 0.5141], ["O", "4c", 0.1058, 0.9754, 0.0954], ["O", "4c", 0.1321, 0.5267, 0.379], ["O", "4c", 0.1409, 0.5727, 0.1581], ["O", "4c", 0.1455, 0.3318, 0.5704], ["O", "4c", 0.248, 0.2739, 0.8795]], "relaxed_in": "r²SCAN", "starting_structure": "a guess, made by putting other elements into another crystal's structure, and relaxing or resizing it with learned potentials"}, "values": {"sites": {"Rb1": {"Vzz_1e21_V_per_m2": -2.55, "asymmetry": 0.24, "isotope": "87Rb", "quadrupole_coupling_size_MHz": 8.22, "highest_NQR_line_MHz": 4.15}, "Rb2": {"Vzz_1e21_V_per_m2": 2.0, "asymmetry": 0.46, "isotope": "87Rb", "quadrupole_coupling_size_MHz": 6.46, "highest_NQR_line_MHz": 3.34}, "Ga1": {"Vzz_1e21_V_per_m2": -1.96, "asymmetry": 0.52, "Vzz_axis": "at 68° to its shortest bond (to O)", "isotope": "69Ga", "quadrupole_coupling_size_MHz": 8.11, "highest_NQR_line_MHz": 4.23}, "Ga2": {"Vzz_1e21_V_per_m2": -1.09, "asymmetry": 0.8, "Vzz_axis": "at 67° to its shortest bond (to O)", "isotope": "69Ga", "quadrupole_coupling_size_MHz": 4.5, "highest_NQR_line_MHz": 2.48}, "Si1": {"Vzz_1e21_V_per_m2": 1.79, "asymmetry": 0.71}, "Si2": {"Vzz_1e21_V_per_m2": 1.53, "asymmetry": 0.63}, "Si3": {"Vzz_1e21_V_per_m2": 1.73, "asymmetry": 0.2}, "Si4": {"Vzz_1e21_V_per_m2": 1.76, "asymmetry": 0.37}, "O1": {"Vzz_1e21_V_per_m2": 8.08, "asymmetry": 0.35, "isotope": "17O", "quadrupole_coupling_size_MHz": 5.0, "highest_NQR_line_MHz": 1.47}, "O2": {"Vzz_1e21_V_per_m2": 7.06, "asymmetry": 0.45, "isotope": "17O", "quadrupole_coupling_size_MHz": 4.37, "highest_NQR_line_MHz": 1.26}, "O3": {"Vzz_1e21_V_per_m2": 7.09, "asymmetry": 0.6, "isotope": "17O", "quadrupole_coupling_size_MHz": 4.39, "highest_NQR_line_MHz": 1.24}, "O4": {"Vzz_1e21_V_per_m2": 7.93, "asymmetry": 0.4, "isotope": "17O", "quadrupole_coupling_size_MHz": 4.91, "highest_NQR_line_MHz": 1.43}, "O5": {"Vzz_1e21_V_per_m2": 8.2, "asymmetry": 0.29, "isotope": "17O", "quadrupole_coupling_size_MHz": 5.08, "highest_NQR_line_MHz": 1.5}, "O6": {"Vzz_1e21_V_per_m2": 8.12, "asymmetry": 0.28, "isotope": "17O", "quadrupole_coupling_size_MHz": 5.02, "highest_NQR_line_MHz": 1.48}, "O7": {"Vzz_1e21_V_per_m2": 6.95, "asymmetry": 0.5, "isotope": "17O", "quadrupole_coupling_size_MHz": 4.3, "highest_NQR_line_MHz": 1.24}, "O8": {"Vzz_1e21_V_per_m2": 7.07, "asymmetry": 0.59, "isotope": "17O", "quadrupole_coupling_size_MHz": 4.38, "highest_NQR_line_MHz": 1.24}, "O9": {"Vzz_1e21_V_per_m2": 7.27, "asymmetry": 0.47, "isotope": "17O", "quadrupole_coupling_size_MHz": 4.5, "highest_NQR_line_MHz": 1.3}, "O10": {"Vzz_1e21_V_per_m2": 6.83, "asymmetry": 0.55, "isotope": "17O", "quadrupole_coupling_size_MHz": 4.23, "highest_NQR_line_MHz": 1.21}}}, "ground_state": {"method": "r²SCAN", "program": "dft", "energy_above_hull_meV_per_atom": 0, "magnetic_order": "none"}, "notes_on_the_results": {"notes": ["By Löwdin's projections, Ga1's p orbital along the axis of Vzz holds 0.43 electrons, and the two across it 0.41 each on average; Ga2's p orbital along the axis of Vzz holds 0.42 electrons, and the two across it 0.41 each on average. These counts move charge from anions to cations, so they compare only between sites with like neighbours, and to about 0.03 electron. In our tests an imbalance of under 0.2 electron followed the gradient poorly."]}, "run_times": {"this_property": ["r²SCAN single point with electric field gradients (34 atoms, 81 k-points): 27 s on 16 vCPUs (Intel Xeon).", "r²SCAN single point (34 atoms, 81 k-points): 39 s on 16 vCPUs (Intel Xeon).", "Together these used 18 vCPU-minutes."]}}